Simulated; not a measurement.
{"formula": "Ti3Mo2Co", "space_group": "P4/mmm", "property": "magnetic ground state among collinear orders", "method": {"name": "r²SCAN", "program": "dft", "known_error": "On metals of V to Ni other than oxides and halides in our tests, it told rightly whether a magnet has a net moment or is an antiferromagnet in 82 of 96, made strong magnets' net moments 14% too large on average, and gave moments to 13 of 22 that have no magnetic order. Its competing phases and elements may have used any of our builds. Put on one zero, their energies agreed within 0.13 meV per atom in nine of ten, but about one magnetic run in fifty ended in another state."}, "notes": ["The moments are spins alone, and a site's is that within a sphere whose radius is about 0.4 of its atom's shortest bond.", "A label such as Ti1 counts that element's sites, in the structure's order.", "The polarisation is averaged over about 0.1 eV.", "Moments that are too large can reverse the polarisation's sign, as they do in iron.", "r²SCAN puts the magnetic metals Cr, Fe and Co too low in energy beside many of their compounds, so one that has been made can seem unstable, most of all where that element is among its competing phases.", "In our tests r²SCAN made most magnetic metals' net moments too large, a few by over half. A weak moment can be several times too large, and even a large one may not be real."], "caution": "Some of these results are doubtful; see the notes after them.", "values": {"magnetic_order": "ferrimagnetic", "kind_of_order_is_decided_in_this_method": false, "net_moment_μB_per_formula_unit": 0.22, "magnetisation_T": 0.028, "site_moments_μB": {"Ti1": -0.06, "Ti2": -0.25, "Mo": -0.04, "Co": 1.27}, "spin_polarisation_at_fermi_level_percent": 2, "list_of_orders": [{"order": "parallel spins on Co", "energy_meV_per_magnetic_atom": 0}, {"order": "spins opposed in none of the Co–Co pairs at 3.10 Å, none at 4.38 Å and all at 9.35 Å", "energy_meV_per_magnetic_atom": 1.6}, {"order": "spins opposed in 1/4 of the Co–Co pairs at 3.10 Å, half at 4.38 Å and none at 9.35 Å", "energy_meV_per_magnetic_atom": 74}, {"order": "spins opposed in half of the Co–Co pairs at 3.10 Å, all at 4.38 Å and none at 9.35 Å", "energy_meV_per_magnetic_atom": 82}, {"order": "spins opposed in all of the Co–Co pairs at 3.10 Å, none at 4.38 Å and all at 9.35 Å (1.0 μB on Co)", "energy_meV_per_magnetic_atom": 154}]}, "structure": {"cell": {"a": 3.095, "c": 9.352}, "sites": [["Ti", "1a", 0, 0, 0], ["Ti", "2g", 0, 0, 0.3422], ["Mo", "2h", 0.5, 0.5, 0.1712], ["Co", "1d", 0.5, 0.5, 0.5]], "relaxed_in": "r²SCAN", "starting_structure": "a calculated one from the Alexandria database"}, "ground_state": {"method": "r²SCAN", "program": "dft", "energy_above_hull_meV_per_atom": 72}, "notes_on_the_results": {"notes": ["By their coarse meshes of k-points, the list's energies can be several meV off.", "The magnetic order is undecided, since the lowest states are too close to rank with confidence. The values are for one of them. The sites' moments are largely cancelled by an opposed spin that is spread over the other atoms and between them.", "This is the lowest state found from nine collinear starts. The list's distances and energies, per Co, are from rougher runs with fewer k-points, on the structure relaxed from parallel spins. With the full k-points, and relaxed only where that promised a gain, the best other state whose large spins aren't parallel lies 0.6 meV per Co higher. The list leaves out further states, from +84 up."]}}